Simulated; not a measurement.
{"formula": "KNpB12", "space_group": "Fm-3m", "property": "relaxed structure and formation energy", "method": {"name": "r²SCAN", "program": "dft", "known_error": "On compounds of Pa to Cm in our tests, with or without rVV10, it missed over 50 measured formation enthalpies by 0.07 to 0.08 eV per atom and 147 volumes by 2.2% on average."}, "notes": ["A learned potential took the relaxation's first steps, and DFT finished it. No distortion of lower symmetry was looked for, except any that an order of spins or orbitals brings, so the crystal may be unstable against one.", "The values with spin–orbit coupling rest on a further run, with no atom moved and the spins started along c. All the others leave it out. With Pa to Cm we haven't tested the coupling's effect on the formation energy against measurement, and it can differ much between functionals and between programs.", "The hull is built from a list of measured and predicted phases of these elements, in the same method. Most of those were relaxed by a learned potential and then loosely by DFT, which in a few left the potential's cell as it was.", "In our tests the cohesive energies of Th to Cm missed by up to 1 eV per atom.", "Our list of phases has no other structure of this formula, so none was compared.", "A partly filled 5f shell has several states in r²SCAN, and a calculation can end in one that is up to 0.1 eV per atom above the lowest, with another gap and another ranking of the magnetic orders. In our tests, r²SCAN's volumes for metals with moments on uranium, plutonium or americium ran from 6% too small to 15% too large.", "The moments on neptunium are the spins alone, without the orbital moment, which opposes the spin and is usually as large or larger. The real moments on neptunium, and their order, may be quite different, and in many such metals they vanish.", "Neptunium has no stable isotope, so this crystal is radioactive.", "r²SCAN can give a metal moments that are too large, or that the real one lacks, and can choose the wrong order."], "caution": "Some of these results are doubtful; see the notes after them.", "values": {"formation_energy_eV_per_atom": -0.36, "energy_above_hull_meV_per_atom": 0, "cohesive_energy_eV_per_atom": 6.04, "band_gap_eV": 0.0, "states_at_fermi_level_per_eV_per_atom": 0.03, "unenhanced_sommerfeld_coefficient_mJ_per_K2_per_mol_of_atoms": 0.08, "density_g_per_cm3": 4.68, "volume_Å3_per_atom": 10.29, "magnetic_order": "antiferromagnetic", "kind_of_order_is_decided_in_this_method": false, "net_moment_μB_per_formula_unit": 0.0, "formation_energy_with_spin_orbit_eV_per_atom": -0.343, "band_gap_with_spin_orbit_eV": 0.0, "states_at_fermi_level_with_spin_orbit_per_eV_per_atom": 0.04, "dimensions_of_bonding": 3, "is_polar": false, "nearest_neighbours_Å": {"B–B": 1.68, "K–B": 3.06, "Np–B": 3.06}, "neighbours": {"K": "24 B at 3.06 Å", "Np": "24 B at 3.06 Å", "B": "5 B (1 at 1.68 and 4 at 1.75 Å), 2 K at 3.06 Å and 2 Np at 3.06 Å"}, "lowest_mixture_of_other_formulas": [{"formula": "KB6", "space_group": "Pm-3m", "share_of_atoms": 0.5, "formation_energy_eV_per_atom": -0.081, "structure_is_from": "the Materials Project"}, {"formula": "NpB6", "space_group": "Pm-3m", "share_of_atoms": 0.5, "formation_energy_eV_per_atom": -0.469, "structure_is_from": "the Materials Project"}], "energy_above_that_mixture_meV_per_atom": -85}, "structure": {"cell": {"a": 8.322}, "sites": [["K", "4a", 0, 0, 0], ["Np", "4b", 0.5, 0.5, 0.5], ["B", "48g", 0.1011, 0.25, 0.25]], "relaxed_in": "r²SCAN", "before_relaxation": {"source": "a calculated one from the Alexandria database", "space_group": "Fm-3m", "cell": {"a": 8.296}, "sites": [["K", "4a", 0, 0, 0], ["Np", "4b", 0.5, 0.5, 0.5], ["B", "48g", 0.1004, 0.25, 0.25]]}}, "notes_on_the_results": {"notes": ["The states at the Fermi level are averaged over about 0.1 eV. Its bands overlap so little that this average may be what gives it most of them, so they and the Sommerfeld coefficient are only rough.", "The formation energy is relative to bcc K, α-Np and α-rhombohedral B.", "The relaxed crystal is itself among the listed phases, one from Alexandria.", "It has no gap, as the valence and conduction bands overlap, by at least 0.05 eV. DFT can miss strong correlation in the 5f bands of neptunium, so the real states at the Fermi level may be quite different.", "With spin–orbit coupling it has no gap, as the valence and conduction bands overlap by at least 0.07 eV. Without it there is none, as they overlap by at least 0.05 eV. The two overlaps come from different k-points, so a change in them needn't all be the coupling's.", "Its orders lie further apart than couplings of spins could put them, mostly by their fillings of the 5f orbitals, so the order is in doubt."]}, "run_times": {"relaxation_and_ground_state": ["The learned potential PET-OMat, first guess at the structure, which DFT may not use (14 atoms): 8 s on 4 vCPUs (Intel Xeon).", "r²SCAN single point, 3 runs (14 atoms, spin-polarised): from 5 s (6×6×6 k-mesh, light settings) to 11 s (9×9×9 k-mesh) on 4 vCPUs, summing to 24 s.", "r²SCAN single point, 5 runs (28 atoms, spin-polarised): from 11 s (108 k-points, light settings) to 83 s (338 k-points) on 16 vCPUs (Intel Xeon), summing to 2.4 min.", "r²SCAN relaxation, 4 runs (spin-polarised): from 25 s (14 atoms, 7×7×7 k-mesh, 6 steps) to 1.9 min (28 atoms, 338 k-points, 6 steps) on 16 vCPUs, summing to 4.7 min.", "r²SCAN single point with band energies, 3 runs (28 atoms, 338 k-points, spin-polarised): from 52 s (bands at 22 k-points) to 74 s (bands at 99 k-points) on 16 vCPUs (Intel Xeon), summing to 3.0 min.", "r²SCAN single point with density of states (28 atoms, 64 k-points, 512-point k-mesh for the density of states, spin-polarised): 68 s on 16 vCPUs (Intel Xeon).", "r²SCAN+SOC single point with density of states (28 atoms, 64 k-points, 512-point k-mesh for the density of states): 10 min on 16 vCPUs (Intel Xeon).", "r²SCAN+SOC single point with band energies, 2 runs (28 atoms, 64 k-points): 6.3 min (bands at 12 k-points) and 21 min (with a search for the band edges over many further k-points) on 16 vCPUs (Intel Xeon).", "Together these used 13 vCPU-hours."]}}